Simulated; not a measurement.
{"formula": "La2RhAg", "space_group": "R-3m", "property": "electric field gradients and quadrupole couplings", "method": {"name": "r²SCAN", "program": "dft", "known_error": "In our tests on 74 crystals, 83 quadrupole couplings of various elements lay typically 10% from the measured ones, and within 25% four times in five, though small ones can be far off."}, "notes": ["The gradients are for atoms at rest. Vzz is the tensor's principal value of largest size. A coupling is the size of eQVzz/h, for the isotope's tabulated quadrupole moment Q (Stone, IAEA, INDC(NDS)-0833, 2021)."], "caution": "Some of these results are doubtful; see the notes after them.", "structure": {"cell": {"a": 4.198, "c": 22.475}, "sites": [["La", "6c", 0, 0, 0.2634], ["Rh", "3a", 0, 0, 0], ["Ag", "3b", 0, 0, 0.5]], "relaxed_in": "r²SCAN", "starting_structure": "a calculated one from the Alexandria database"}, "values": {"sites": {"La": {"Vzz_1e21_V_per_m2": -1.64, "asymmetry": 0.0, "Vzz_axis": "along c", "isotope": "139La", "quadrupole_coupling_size_MHz": 8.16, "highest_NQR_line_MHz": 1.75}, "Rh": {"Vzz_1e21_V_per_m2": -1.79, "asymmetry": 0.0}, "Ag": {"Vzz_1e21_V_per_m2": -0.02}}}, "ground_state": {"method": "r²SCAN", "program": "dft", "energy_above_hull_meV_per_atom": 63, "magnetic_order": "none"}, "notes_on_the_results": {"notes": ["At Rh and Ag, a coarser mesh of k-points may change the gradient by up to a quarter, or by 0.04 × 10²¹ V/m² where it is small.", "At Ag the asymmetry comes out as 0.00. Only Vzz is given as a value, and it shows only that the gradient is near zero, since in a metal so small a one may be mostly the k-mesh's noise.", "The remaining notes are on the crystal's structure and ground state.", "The crystal lies 63 meV per atom above another structure of this formula, one built by analogy with a form of La₂CoAg, in space group P2_1/m."]}, "run_times": {"this_property": ["r²SCAN single point with electric field gradients, 2 runs (4 atoms): 21 s (4,000 k-points) and 30 s (10,584 k-points) on 16 vCPUs (Intel Xeon)."]}}